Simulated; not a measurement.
{"series": "CHCHCHCHCHC* → CHCHCH* + CHCHC*, on the clean faces of conductors", "what_changes": "the face", "about": "These values are gathered from the members' own records, and the series may have further members that aren't given here. A pair of members is compared in the methods that have both. The methods disagree on it if two put it in opposite orders, each by more than any stated margin, and it's otherwise too close to tell if one is within that margin. Signs are counted likewise. A percentage is null where the mean size is within the margin. Agreement between methods doesn't show that they're right.", "quantities": [{"quantity": "the reaction's energy, in eV", "methods_and_checks": ["Plane-wave PAW DFT. rev-vdW-DF2 made the structures and vibrations, from starts that learned potentials proposed, and r²SCAN+rVV10, optB88-vdW and RPBE are single points on those structures. optB88-vdW is close kin to rev-vdW-DF2, so their agreement shows little, and RPBE has no dispersion, so it binds large fragments too weakly. A star marks what is adsorbed. Each fragment is alone in its cell on a clean face, where a film that grows is crowded and rough. Energies are electronic, with no zero-point energy unless they say so. Against 9 binding energies of H, O and small molecules on Ru, Rh and Ir, derived from measurements, the mean absolute error was 0.33 eV (29% of the mean size) in rev-vdW-DF2, 0.49 (43%) in r²SCAN+rVV10, 0.33 (29%) in optB88-vdW and 0.29 (25%) in RPBE. In rev-vdW-DF2, all of them were too strong. RPBE's error is mostly that of NH₃ and two alkanes, which it binds too weakly or not at all. In rev-vdW-DF2, 7 differences between them of over 0.2 eV (0.61 on average) were 25% off, and 100% had the right sign. So rev-vdW-DF2 missed our pass mark (0.2 eV and 25%, with differences under 50% off and 85% right in sign). Trends between faces are barely tested. No measured case had a halogen, a precursor or a large ligand, or was on Mo or a compound."], "members": [{"member": "TiN(100)", "rev-vdW-DF2": 1.42, "r²SCAN+rVV10": 1.22, "optB88-vdW": 1.28, "RPBE": 1.23}, {"member": "tetragonal MoSi₂(112)", "rev-vdW-DF2": -0.02, "r²SCAN+rVV10": -0.1, "optB88-vdW": 0.0, "RPBE": 0.01}], "agreement": {"margin": 0.05, "all methods but RPBE": {"on_each_member's_sign": {"agree": 1, "disagree": 0, "too_close_to_tell": 1}, "on_each_pair's_order": {"agree": 1, "disagree": 0}}, "all methods": {"on_each_member's_sign": {"agree": 1, "disagree": 0, "too_close_to_tell": 1}, "on_each_pair's_order": {"agree": 1, "disagree": 0}}, "r²SCAN+rVV10 against rev-vdW-DF2": {"on_each_member's_sign": {"agree": 1, "disagree": 0, "too_close_to_tell": 1}, "on_each_pair's_order": {"agree": 1, "disagree": 0}, "mean_difference": -0.14, "mean_absolute_difference_as_percent_of_the_mean_size": 19.4, "mean_absolute_difference_in_changes_between_members_as_percent_of_their_mean_size": 8.3}, "optB88-vdW against rev-vdW-DF2": {"on_each_member's_sign": {"agree": 1, "disagree": 0, "too_close_to_tell": 1}, "on_each_pair's_order": {"agree": 1, "disagree": 0}, "mean_difference": -0.06, "mean_absolute_difference_as_percent_of_the_mean_size": 11.1, "mean_absolute_difference_in_changes_between_members_as_percent_of_their_mean_size": 11.1}, "RPBE against rev-vdW-DF2": {"on_each_member's_sign": {"agree": 1, "disagree": 0, "too_close_to_tell": 1}, "on_each_pair's_order": {"agree": 1, "disagree": 0}, "mean_difference": -0.08, "mean_absolute_difference_as_percent_of_the_mean_size": 15.3, "mean_absolute_difference_in_changes_between_members_as_percent_of_their_mean_size": 15.3}}}, {"quantity": "the barrier, as the rise from the reactants to the highest of them, the top and the products, in eV", "methods_and_checks": ["Plane-wave PAW DFT. rev-vdW-DF2 made the structures and vibrations, from starts that learned potentials proposed, and r²SCAN+rVV10, optB88-vdW and RPBE are single points on those structures. optB88-vdW is close kin to rev-vdW-DF2, so their agreement shows little, and RPBE has no dispersion, so it binds large fragments too weakly. A star marks what is adsorbed. Each fragment is alone in its cell on a clean face, where a film that grows is crowded and rough. Energies are electronic, with no zero-point energy unless they say so. Against 15 barriers of small molecules on Ru, Rh, Ir and NiAl, derived from measurements (three are those of functionals that match molecular beams, one of them RPBE), the mean absolute error was 0.41 eV (46% of the mean size) in rev-vdW-DF2, 0.50 (55%) in r²SCAN+rVV10, 0.35 (39%) in optB88-vdW and 0.16 (18%) in RPBE. On average rev-vdW-DF2 put the 7 from the gas 0.56 eV (77%) too low, the 5 splittings on the surface 0.29 eV (31%) too low and the 3 recombinations 0.28 eV (22%) too high. In rev-vdW-DF2, 29 differences between them of over 0.2 eV (0.87 on average) were 58% off, and 86% had the right sign. So rev-vdW-DF2 missed our pass mark (0.2 eV and 25%, with differences under 50% off and 85% right in sign). RPBE met it. Trends between faces are barely tested. No measured case had a halogen, a precursor or a large ligand, or was on Mo or a silicide."], "members": [{"member": "TiN(100)", "note": "On a rigid slab the saddle has no imaginary mode, so its lowest one is left out of the rates.", "rev-vdW-DF2": 1.82, "r²SCAN+rVV10": 1.84, "optB88-vdW": 1.88, "RPBE": 2.12}, {"member": "tetragonal MoSi₂(112)", "rev-vdW-DF2": 1.5, "r²SCAN+rVV10": 1.58, "optB88-vdW": 1.51, "RPBE": 1.56}], "agreement": {"margin": 0.05, "all methods but RPBE": {"on_each_member's_sign": {"agree": 2, "disagree": 0}, "on_each_pair's_order": {"agree": 1, "disagree": 0}}, "all methods": {"on_each_member's_sign": {"agree": 2, "disagree": 0}, "on_each_pair's_order": {"agree": 1, "disagree": 0}}, "r²SCAN+rVV10 against rev-vdW-DF2": {"on_each_member's_sign": {"agree": 2, "disagree": 0}, "on_each_pair's_order": {"agree": 1, "disagree": 0}, "mean_difference": 0.05, "mean_absolute_difference_as_percent_of_the_mean_size": 3.0, "mean_absolute_difference_in_changes_between_members_as_percent_of_their_mean_size": 18.8}, "optB88-vdW against rev-vdW-DF2": {"on_each_member's_sign": {"agree": 2, "disagree": 0}, "on_each_pair's_order": {"agree": 1, "disagree": 0}, "mean_difference": 0.035, "mean_absolute_difference_as_percent_of_the_mean_size": 2.1, "mean_absolute_difference_in_changes_between_members_as_percent_of_their_mean_size": 15.6}, "RPBE against rev-vdW-DF2": {"on_each_member's_sign": {"agree": 2, "disagree": 0}, "on_each_pair's_order": {"agree": 1, "disagree": 0}, "mean_difference": 0.18, "mean_absolute_difference_as_percent_of_the_mean_size": 10.8, "mean_absolute_difference_in_changes_between_members_as_percent_of_their_mean_size": 75.0}}}]}